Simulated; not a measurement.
{"formula": "Rh2CrIn", "space_group": "I4/mmm", "property": "magnetic ground state among collinear orders", "method": {"name": "r²SCAN", "program": "dft", "known_error": "On metals of V to Ni other than oxides and halides in our tests, it told rightly whether a magnet has a net moment or is an antiferromagnet in 82 of 96, made strong magnets' net moments 14% too large on average, and gave moments to 13 of 22 that have no magnetic order. Its competing phases and elements may have used any of our builds. Put on one zero, their energies agreed within 0.13 meV per atom in nine of ten, but about one magnetic run in fifty ended in another state."}, "notes": ["The moments are spins alone, and a site's is that within a sphere whose radius is about 0.4 of its atom's shortest bond.", "r²SCAN puts the magnetic metals Cr, Fe and Co too low in energy beside many of their compounds, so one that has been made can seem unstable, most of all where that element is among its competing phases.", "Plain r²SCAN's moments in the antiferromagnetic metals that we tested were about right where the measured ones are large, but 1 to 2 μB too high where those are about 2 μB or less. Plain r²SCAN also gives moments, small or large, to many metals that have no magnetic order."], "caution": "Some of these results are doubtful; see the notes after them.", "structure": {"cell": {"a": 4.237, "c": 6.751}, "sites": [["Rh", "4d", 0, 0.5, 0.25], ["Cr", "2a", 0, 0, 0], ["In", "2b", 0, 0, 0.5]], "relaxed_in": "r²SCAN", "starting_structure": "a calculated one from the Alexandria database"}, "values": {"magnetic_order": "antiferromagnetic", "kind_of_order_is_decided_in_this_method": true, "net_moment_μB_per_formula_unit": 0.0, "site_moments_μB": {"Cr": [3.06, -3.06]}, "list_of_orders": [{"order": "the ground state's order (spins opposed in half of the Cr–Cr pairs at 4.24 Å and half at 4.51 Å)", "energy_meV_per_magnetic_atom": -77}, {"order": "spins opposed in all of the Cr–Cr pairs at 4.24 Å and half at 4.51 Å", "energy_meV_per_magnetic_atom": -37}, {"order": "spins opposed in none of the Cr–Cr pairs at 4.24 Å and all at 4.51 Å", "energy_meV_per_magnetic_atom": -7.3}, {"order": "parallel spins", "energy_meV_per_magnetic_atom": 0}]}, "ground_state": {"method": "r²SCAN", "program": "dft", "energy_above_hull_meV_per_atom": 21}, "notes_on_the_results": {"notes": ["By their coarse meshes of k-points, the list's energies can be several meV off.", "Spins are opposed in half of the Cr–Cr pairs at 4.24 Å and in half at 4.51 Å. The spins form alternating (101) layers, 3.6 Å apart.", "This is the lowest state found from 12 collinear starts. The list's distances and energies, per Cr, are from rougher runs with fewer k-points, on one structure close to the final one. With the two compared states relaxed and with the full k-points, this state lies 44 meV per Cr below parallel spins."]}}